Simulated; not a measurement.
{"formula": "Ag2Au3Ga2", "space_group": "C2/m", "property": "plasma frequency and Fermi velocity", "method": {"name": "r²SCAN", "program": "The DFT code and BoltzTraP2 26.3.1", "known_error": "In our tests on 28 metals, its plasma frequencies missed the measured ones by 13% in the median and were mostly too high, most of all in the magnets Fe and FeSn, at 1.7 and 2.6 times the measured."}, "notes": ["BoltzTraP2 interpolated the bands from 3682 irreducible k-points. The sums over the Fermi surface are at 300 K, without spin–orbit coupling. The plasma frequency is Drude's, unscreened. All electrons are taken to have one mean free path λ, which isn't calculated. Correlations that make electrons heavier are left out."], "values": {"plasma_frequency_eV": 5.78, "rms_fermi_velocity_1e5_m_per_s": 9.39, "resistivity_times_mean_free_path_1e-16_ohm_m2": 14.5, "lowest_plasma_frequency_eV": 5.2, "highest_plasma_frequency_eV": 6.48, "resistivity_times_mean_free_path_along_best_axis_1e-16_ohm_m2": 12.1, "resistivity_times_mean_free_path_along_worst_axis_1e-16_ohm_m2": 17.3}, "structure": {"cell": {"a": 9.81, "b": 3.957, "c": 6.635, "beta": 107.07}, "sites": [["Ag", "4i", 0.3958, 0, 0.2568], ["Au", "2a", 0, 0, 0], ["Au", "4i", 0.1314, 0, 0.4413], ["Ga", "4i", 0.3219, 0, 0.8145]], "relaxed_in": "r²SCAN", "starting_structure": "a calculated one from the Alexandria database"}, "ground_state": {"method": "r²SCAN", "program": "dft", "energy_above_hull_meV_per_atom": 81, "magnetic_order": "none"}, "notes_on_the_results": {"notes": ["The plasma frequency is 6.48 eV along b, 5.58 at 10° from the normal to the ab plane and 5.20 at 10° from a, with a root mean square of 5.78. On their own k-mesh, these sums have 0.25 states per eV and atom at the Fermi level.", "The resistivity times λ is 12.1 × 10⁻¹⁶ Ω m² along b, 15.1 at 7° from the normal to the ab plane and 17.3 at 7° from a, with a harmonic mean of 14.5."]}, "run_times": {"this_property": ["r²SCAN single point with band energies, 9 runs (7 atoms, 400 k-points): from 11 s (bands at 513 k-points) to 50 s (bands at 1,228 k-points) on 16 vCPUs, summing to 3.3 min.", "BoltzTraP2, band interpolation and Boltzmann transport, 3 runs (7 atoms, 5 bands): from 8 s (164 irreducible k-points) to 9 s (1,214 irreducible k-points) on 4 vCPUs (AMD EPYC), summing to 25 s.", "BoltzTraP2, band interpolation and Boltzmann transport (7 atoms, 5 bands, 3,682 irreducible k-points): 44 s on 32 vCPUs (AMD EPYC).", "Together these used 77 vCPU-minutes."]}}